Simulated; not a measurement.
{"formula": "KCaP3O9", "space_group": "Pnma", "property": "orbital make-up of the electronic states", "method": {"name": "r²SCAN, with Löwdin's projections of the states", "program": "our DFT code", "known_error": "In our tests on 61 crystals, our DFT code and VASP agreed within 0.05 eV on a centre and 1 point on a share nine times in ten, but another choice of orbitals often changes a share by 10 to 60% of itself, and typically moves a centre by 0.1 eV, or by 0.3 for an early metal's d and 0.7 for a metal's p."}, "notes": ["Our DFT code projects the states on free atoms' orbitals, made orthogonal by Löwdin's method, and our own script averages over energy, so counts and shares are approximate.", "A shell's centre is the mean energy of the middle 80% of its filled states, over all its element's atoms, and its marks are the means around their 10% and 90% points. Its count includes its share of the bonds, so a formally empty shell has one too.", "What a shell has below the lowest energy that is counted, as in the 2s bands of N, O and F, is left out, so its count can be short.", "Energies are from the valence-band top, and states are counted down to −12 eV, or −17 for K 3p. A shell may have gaps between its marks, so its centre is a mean and needn't be a level. Weight in a distant band can pull a mark far out, and the centre too.", "The shares of the highest filled and the lowest empty state are means over any states that are degenerate with them. Those within 0.3 eV can differ, since a flatter band nearby can outweigh that state.", "The empty d shell of Ca is projected on for the shares, and not for the counts.", "The d shell of Ca is wide enough to take in part of the neighbours' states, so its weight in the filled states can be too high.", "The remaining notes are on the crystal's structure and ground state.", "The gap in r²SCAN is typically 20 to 30% too narrow, by our tests."], "caution": "Some of these results are doubtful; see the notes after them.", "structure": {"cell": {"a": 9.668, "b": 7.599, "c": 12.377}, "sites": [["K", "4c", 0.0805, 0.25, 0.0812], ["Ca", "4c", 0.4791, 0.25, 0.7168], ["P", "4c", 0.1979, 0.25, 0.5364], ["P", "8d", 0.2476, 0.5543, 0.8473], ["O", "4c", 0.0942, 0.25, 0.6235], ["O", "4c", 0.3054, 0.25, 0.3164], ["O", "4c", 0.3493, 0.25, 0.5597], ["O", "8d", 0.121, 0.049, 0.8738], ["O", "8d", 0.1564, 0.5077, 0.2618], ["O", "8d", 0.1652, 0.0874, 0.456]], "relaxed_in": "r²SCAN", "starting_structure": "a calculated one from the Materials Cloud three-dimensional crystals database, as copied in the data set Massive Atomic Diversity"}, "values": {"filled_shells": {"K 3p": {"electrons_per_atom": 6.0, "centre_eV": -10.91, "lower_mark_eV": -11.0, "upper_mark_eV": -10.9}, "P 3p": {"electrons_per_atom": 1.1, "centre_eV": -5.15, "lower_mark_eV": -9.4, "upper_mark_eV": -1.6}, "O 2p": {"electrons_per_atom": 5.0, "centre_eV": -2.44, "lower_mark_eV": -6.6, "upper_mark_eV": -0.3}}, "shares_within_0.3_eV_of_the_valence_band_top_percent": {"O 2p": 97, "Ca 3d": 1, "P 3p": 1, "the rest": 2}, "shares_within_0.3_eV_of_the_conduction_band_bottom_percent": {"O 2p": 3, "P 3p": 2, "the rest": 95}, "shares_of_the_highest_filled_state_percent": {"O 2p": 98, "Ca 3d": 1, "the rest": 1}, "shares_of_the_lowest_empty_state_percent": {"O 2p": 2, "P 3p": 2, "the rest": 97}}, "ground_state": {"method": "r²SCAN", "program": "our DFT code", "energy_above_hull_meV_per_atom": 6, "magnetic_order": "none"}, "notes_on_the_results": {"notes": ["The highest energy at which K 3p holds most of the states is −10.87 eV, and the next band begins 1.05 eV above that.", "The rest of the states lies in shells that aren't named, such as most elements' outer s, or in no orbital, as between the atoms. At the conduction-band bottom it is so large that the named shells are a poor description. Most metals' empty p shells aren't projected on, so their neighbours' counts and shares take in part of that weight.", "The remaining notes are on the crystal's structure and ground state.", "Another structure of this formula, a measured one (COD 2203237) in space group P-6c2, lies 5 meV per atom below the crystal."]}, "run_times": {"this_property": ["Our DFT code, r²SCAN single point with density of states, 2 runs (56 atoms, 36 k-points, 240-point k-mesh for the density of states): 90 s to 2.3 min each on 16 vCPUs (AMD EPYC).", "Of these, the runs added for the analysis of the shells (methods run: r²SCAN) used 37 vCPU-minutes.", "Of these, the runs added for the analysis of the band edges (methods run: r²SCAN) used 24 vCPU-minutes.", "A calculation may also rest on runs that weren't added for it."]}}